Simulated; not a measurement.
{"formula": "ZrMnSi2", "space_group": "Immm", "property": "surface energy and work function", "of": {"face": "(1 0 3)", "termination": "half a plane of ZrSi2, with half a plane of Mn at 0.32 Å, half a plane of ZrSi2 at 0.64 Å and 2 Si at 1.24 Å beneath it as cut"}, "method": {"name": "r²SCAN on a slab", "program": "dft", "known_error": "In our r²SCAN tests on four faces of Fe and Ni, work functions were 0.25 to 1.0 eV too low, and Fe's mean surface energy matched measurement; other magnets' are untested."}, "notes": ["The slab was started in the crystal's magnetic order, and no other was tried at the face.", "The surface stress is rough: in our test on one face of a metal, it went from 0.8 to 1.9 N/m with the mesh and the thickness.", "The moments are sizes, for each element's outermost atoms, however deep those lie. Each is within a sphere whose radius is about 0.4 of its atom's shortest bond, so a change in that bond at the face changes the value by that alone.", "The cut isn't flat, but goes round some atoms.", "The slab is bare and stoichiometric. A learned potential (PET-OMat) chose its cut and starting positions, from which r²SCAN relaxed it. A reconstruction may have been missed, and no other thickness was tried.", "The remaining notes are on the crystal's structure and ground state.", "r²SCAN can give a metal moments that are too large, or that the real one lacks, and can choose the wrong order."], "structure": {"cell": {"a": 5.163, "b": 7.913, "c": 17.412}, "sites": [["Zr", "4i", 0, 0, 0.1408], ["Zr", "8l", 0, 0.2571, 0.4055], ["Mn", "4g", 0, 0.2518, 0], ["Mn", "8k", 0.25, 0.25, 0.25], ["Si", "4e", 0.2593, 0, 0], ["Si", "4f", 0.2601, 0.5, 0], ["Si", "4i", 0, 0, 0.2977], ["Si", "4j", 0.5, 0, 0.2117], ["Si", "8l", 0, 0.3518, 0.1384]], "relaxed_in": "r²SCAN", "starting_structure": "a measured one from the Crystallography Open Database", "slab": {"atoms": 144, "thickness_A": 11.6, "surface_cell": {"a": 7.91, "b": 23.31, "gamma": 90.0}}}, "values": {"surface_energy_J_per_m2": 1.82, "work_function_eV": 4.08, "tensile_surface_stress_averaged_over_directions_N_per_m": 1.1, "outer_atoms_move_out_from_slab_middle_A": {"Zr": -0.07, "Si": 0.03}, "moment_within_spheres_of_topmost_atoms_μB": {"Mn": 3.6}, "their_moment_within_spheres_in_the_crystal_μB": {"Mn": 2.25}}, "ground_state": {"method": "r²SCAN", "program": "dft", "energy_above_hull_meV_per_atom": 8, "magnetic_order": "antiferromagnetic"}, "notes_on_the_results": {"notes": ["The cut breaks 18.4 Zr–Si (2.73 to 2.89 Å), 10.8 Zr–Mn (3.00 to 3.16 Å), 8.7 Mn–Si (2.45 to 2.54 Å), 6.5 Zr–Zr (3.29 to 3.32 Å), 2.2 Mn–Mn (2.58 Å) and 2.2 Si–Si (2.48 to 2.49 Å) bonds per nm², for the two new faces together."]}, "run_times": {"this_property": ["The learned potential PET-OMat, first guess at the structure, which DFT may not use (48 atoms): 10 s on 4 vCPUs (Intel Xeon).", "The learned potential PET-OMat, screening and relaxations of candidate slabs, 4 runs: from 2.6 min (at most 96 atoms, 1 face) to 3.9 min (at most 160 atoms, 5 faces) on 16 vCPUs, summing to 12 min.", "r²SCAN relaxation in a fixed cell (144 atoms, 10 k-points, spin-polarised, cell with vacuum, 6 steps): 6.3 min on 32 vCPUs (AMD EPYC).", "r²SCAN relaxation in a fixed cell, 4 runs (spin-polarised, cell with vacuum): from 4.0 min (48 atoms, 35 k-points, 7 steps) to 8.8 min (96 atoms, 14 k-points, 6 steps) on 16 vCPUs (AMD EPYC), summing to 26 min.", "r²SCAN single point, 6 runs (spin-polarised): from 2.8 min (48 atoms, 297 k-points) to 11 min (144 atoms, 21 k-points, cell with vacuum) on 16 vCPUs (AMD EPYC), summing to 34 min.", "r²SCAN single point (48 atoms, 357 k-points, spin-polarised): 3.2 min on 16 vCPUs (AMD EPYC).", "r²SCAN single point (48 atoms, 308 k-points, spin-polarised): 7 s on one H100 GPU.", "Together these used 23 vCPU-hours and 7 s of an H100.", "These runs were for 5 cuts of its faces together."]}}